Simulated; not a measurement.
{"formula": "K3Ir2O6", "space_group": "R-3", "property": "refractive index and optical absorption", "method": {"name": "r²SCAN by independent particles, moved to HSE06's gap, without excitons, local fields, phonons or spin–orbit coupling", "program": "The DFT code (and the DFT code for the ground state's spin–orbit coupling)", "known_error": "In our test on PbTe, whose gap spin–orbit coupling nearly closes, this method falsely made it a solar cell of 28% efficiency."}, "notes": ["Spin–orbit coupling, which is left out, may change the gap and this spectrum.", "The onsets share the error of HSE06's gap. In our one test on a magnet of a 4d or 5d metal HSE06's gap was about 2 eV wider than the measured one, and in 44 magnetic insulators of 3d metals it missed by 0.7 eV on average.", "Coordinates of k are in the reciprocal axes of the conventional cell.", "The remaining notes are on the crystal's structure and ground state.", "With spin–orbit coupling a gap in r²SCAN is usually too narrow, so it needn't be nearer the real one than the gap without.", "The magnetic orders were compared without spin–orbit coupling, which is strong on Ir, and can change which is lowest.", "r²SCAN can choose the wrong magnetic order, or give one to a crystal that really has none."], "caution": "Some of these results are doubtful; see the notes after them.", "values": {"refractive_index_at_long_wavelengths": 3.24, "electronic_permittivity": 13.4, "refractive_index_at_589_nm": 1.8, "refractive_index_at_589_nm_by_polarisation": {"across c": 2.02, "along c": 1.38}, "birefringence_at_long_wavelengths": 3.624, "birefringence_at_589_nm": 0.642, "abbe_number": null, "onset_of_direct_absorption_at_1_per_μm_eV": 1.05, "onset_above_band_gap_eV": 0.03, "onset_of_direct_absorption_at_10_per_μm_eV": 1.05, "direct_absorption_at_589_nm_per_μm": 31, "efficiency_of_an_ideal_solar_cell_0.5_μm_thick_by_direct_absorption_percent": 30.4}, "structure": {"cell": {"a": 10.828, "c": 10.572}, "sites": [["K", "18f", 0.0269, 0.3957, 0.3474], ["Ir", "3a", 0, 0, 0], ["Ir", "3b", 0, 0, 0.5], ["Ir", "6c", 0, 0, 0.2424], ["O", "18f", 0.0199, 0.1444, 0.3714], ["O", "18f", 0.0277, 0.1537, 0.8803]], "relaxed_in": "r²SCAN", "starting_structure": "a measured one from the Crystallography Open Database"}, "ground_state": {"method": "r²SCAN", "program": "The DFT code, and the DFT code for spin–orbit coupling, in r²SCAN's locally collinear form", "energy_above_hull_meV_per_atom": 0, "magnetic_order": "ferrimagnetic"}, "notes_on_the_results": {"notes": ["Spin–orbit coupling takes much of r²SCAN's gap, so this spectrum, which lacks it, may be far from the real one.", "Every transition is moved up by 0.85 eV, which makes the least direct gap 1.05 eV, as in HSE06. The band gap in HSE06 is 1.02 eV, and without phonons nothing is absorbed between the two.", "The transition across r²SCAN's least direct gap, at the zone-boundary point k = (0, 1, 0.5), is weak: its Kane energy 2|p|²/m is 0.19 eV, as a mean over polarisations (0.01 across c and 0.53 along c). Several states lie at each end, and the Kane energy is summed over those at one end. No transition at that point up to 3.0 eV higher has a mean Kane energy of 1 eV. But absorption is strong just above that gap, so the transition across the least direct gap doesn't describe the edge.", "Up to 8 eV, the mean ε₂, smoothed, has 5 peaks, of which the lowest in energy and the most prominent are 33 at 1.1 eV, 2.4 at 3.7 eV, 2.0 at 5.0 eV and 9.1 at 7.0 eV.", "Light of 589 nm lies above the direct gap, so the index there is the real part of a complex one, which we haven't tested and which can change fast with the wavelength. The mean index doesn't rise from 656 nm to 486, where it is 1.80 and 1.48, so it has no Abbe number.", "The mean indices, the absorption, its onsets and the efficiency are from n and k averaged over the three principal polarisations, whose permittivities are the eigenvalues of the complex tensor. The electronic permittivity is the mean of those eigenvalues in the static limit, and so needn't be the mean index squared. At 589 nm the three polarisations have indices of 1.38, 2.02 and 2.02, and coefficients 4πk/λ of 91, 0.79 and 0.79 per μm. Where the polarisations differ much, a real film or powder can be far from their mean, depending on its grains' size and orientation. For the first polarisation, ε₁ is negative, and a flat face would reflect 77% of the light, so the coefficient says how fast light dies away inside the crystal, and not how much of a beam is absorbed. Strong transitions at lower photon energies push at least one polarisation's ε₁ near or below zero there. Local fields and those transitions' lifetimes would move and weaken that resonance, so the values at this wavelength are only rough.", "Sunlight (AM1.5G) offers 47.2 mA/cm² above the band gap of 1.02 eV, of which a film 500 nm thick on a mirror, with no reflection at its front, absorbs 45.4. With only the radiative loss of a perfect absorber with that gap, a film's efficiency would be 30.4%. That is as uncertain as the absorption near the edge.", "At photon energies where a polarisation has a negative ε₁ and an ε₂ under 0.05, it reflects light and hardly absorbs it, so its k counts as zero in the absorption, the onsets and the efficiency.", "The shift exceeds the gap that it corrects, so the strength of the absorption near the edge is uncertain. Where that absorption is strong, the index is uncertain too, even at long wavelengths. In a magnet one shift for all transitions is crude, and those within an ion's own shell, which colour many such crystals, are missing. If p, d or f levels of Ir form a band edge, spin–orbit coupling mixes them, which can brighten a weak or forbidden transition, though not one that parity forbids.", "HSE06's run for the gap ends with other moments than the ground state's: the moment on one Ir goes from 0.02 to 0.60 μB.", "HSE06 can hold up moments and open a false gap in a compound of a 4d or 5d metal that is really a metal, as many ruthenates and molybdates are.", "The remaining notes are on the crystal's structure and ground state.", "Without a U, the gap in r²SCAN of a compound with moments on an open d shell can be several times too narrow.", "Spin–orbit coupling takes the ground state's largest spin moment from 0.53 to 0.21 μB.", "The two runs' gaps are none with the coupling and 0.14 eV without it, where one under 0.05 eV counts as none. The run with the coupling was started afresh, and also from larger moments. The starts ended within 0.1 meV per atom of each other, and the first is given. With the coupling, single spins ended up to 180° from their starting order and axis, so its changes include that.", "With spin–orbit coupling, Ir's spin density can point many ways within each atom, and r²SCAN has no unique form for that. The run with it takes the locally collinear form, which follows the spin's direction at each point. The gap and Ir's spin can depend strongly on that choice, and on the code. The projected form, which is the DFT code's default and takes only the spin along one axis, tends to give narrower gaps, and the multicollinear form wider ones. None is known to be the most accurate."]}, "run_times": {"this_property": ["HSE06 single point with band energies (22 atoms, 3×3×3 k-mesh, bands at 5 k-points, spin-polarised): 92 s on 16 vCPUs (AMD EPYC).", "PBEsol+U single point, 5 runs (22 atoms, 2×2×2 k-mesh, spin-polarised): 10 to 38 s each on 4 vCPUs (AMD EPYC), summing to 2.2 min.", "PBEsol+U search for the lowest filling of the orbitals (22 atoms, 2×2×2 k-mesh, spin-polarised, light settings): 3.1 min on 4 vCPUs (AMD EPYC).", "PBEsol+U single point, 2 runs (22 atoms, 2×2×2 k-mesh, spin-polarised): 37 to 78 s each on 4 vCPUs (AMD EPYC).", "HSE06 single point with band energies (22 atoms, 3×3×3 k-mesh, bands at 5 k-points, spin-polarised): 7.0 min on 16 vCPUs (AMD EPYC).", "r²SCAN single point with independent-particle optics, 2 runs (22 atoms, 128 k-points, spin-polarised): 51 s (1 k-point for the optics, 46 empty bands) and 95 min (93 empty bands) on 16 vCPUs (AMD EPYC).", "Together these used 28 vCPU-hours."]}}